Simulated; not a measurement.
{"formula": "CsH2PO4", "space_group": "P2_1/m", "property": "sound speeds, the Debye temperature, and rough estimates of the thermal conductivity", "method": {"name": "Christoffel's equation for sound, starting from the crystal as relaxed in AM05", "program": "VASP 6.6.1", "in_general": "The elastic constants, from strained cells in the ground state's own method, give the speeds and the Debye temperature. Cahill's model gives the conductivity of a glass, and Slack's formula a rough one for the crystal, with no scattering calculated and the anharmonicity guessed from Poisson's ratio. In our test on 51 measured crystals, with r²SCAN's elastic constants, Slack's was typically off by a factor of 2.6, either way. The ground state's own program gives the stresses. Our own scripts fit the elastic constants to them, and apply the published formulas.", "caveats": ["In the real crystal, the H of each of the shortest hydrogen bonds lies in one of two places at random. Here it lies midway between them."]}, "caution": "Some of these results are doubtful; see the notes after them.", "values": {"longitudinal_sound_speed_of_a_polycrystal_in_km/s": null, "shear_sound_speed_of_a_polycrystal_in_km/s": null, "Debye_mean_of_the_sound_speeds_in_km/s": null, "highest_sound_speed_in_any_direction_in_km/s": null, "lowest_sound_speed_in_any_direction_in_km/s": null, "acoustic_impedance_of_a_polycrystal_in_MRayl": null, "Debye_temperature_from_the_elastic_constants_in_K": null, "least_lattice_thermal_conductivity_at_300_K_by_Cahill's_model_in_W/(m_K)": null, "lattice_thermal_conductivity_at_300_K_by_Slack's_formula_in_W/(m_K)": null}, "structure": {"cell": {"a": 4.909, "b": 6.409, "c": 8.199, "beta": 110.29}, "sites": [["Cs", "2e", 0.4441, 0.25, 0.7292], ["H", "2a", 0, 0, 0], ["H", "2e", 0.6718, 0.25, 0.339], ["P", "2e", 0.0363, 0.25, 0.229], ["O", "2e", 0.362, 0.25, 0.3227], ["O", "2e", 0.896, 0.25, 0.3758], ["O", "4f", 0.0765, 0.5507, 0.8813]], "relaxed_in": "AM05", "starting_structure": "a calculated one from the Materials Project"}, "notes_on_the_results": {"notes": ["Sound, from the elastic constants by VASP's AM05: there are no speeds to give.", "Stiffness: a strain of about 1% moves atoms by up to 0.28 Å, too far for the stresses to be taken as linear in it, so there are no reliable elastic constants. The crystal is very soft along that motion, or unstable. Atoms of the site O3 move furthest, one of them roughly along [1−11], under the strain ε₂ = +1%, ε₄ = −1.5% (x along a and y in the plane of a and b).", "A linear fit to the stresses all the same gives, in GPa, C₁₁ = 92.4, C₁₂ = 11.9, C₁₃ = 9.5, C₂₂ = 18.9, C₂₃ = 10.8, C₃₃ = 26.7, C₄₄ = 3.5, C₅₅ = 5.4, C₆₆ = 4.4, C₁₅ = 1.4, C₂₅ = −1.0, C₃₅ = 1.3, C₄₆ = −2.4 (atoms relaxed under strains of about 1%, x along a and y in the plane of a and b). Hill's mean of those gives a bulk modulus of 19.2 GPa and a shear modulus of 6.9 GPa. These numbers may be far off, and don't count as results."]}, "run_times": {"this_calculation": ["The learned potential PET-OMat, finite-difference Hessian to precondition DFT's relaxation, 8 runs (16 atoms): 10 to 11 s each on 4 vCPUs (AMD EPYC), summing to 86 s.", "VASP, AM05 relaxation in a fixed cell for the elastic constants, 8 runs (16 atoms, 72 k-points): from 2.1 min (3 steps) to 24 min (13 steps) on 32 vCPUs, summing to 58 min.", "Together these used 31 vCPU-hours."]}}